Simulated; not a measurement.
{"formula": "TaIrZn2", "space_group": "Pmmn", "property": "Bader charges", "method": {"name": "r²SCAN, with Bader's analysis of the density", "program": "our DFT code", "known_error": "In our tests on over 100 crystals, our DFT code's and VASP's mean charges of an element differed by 0.01 e in the median, and by about 0.3 e at most, in perchlorates, where our DFT code's match a calculation with all the electrons."}, "notes": ["A Bader charge is not an oxidation state: in a salt it's usually smaller, and in an alloy it also counts how the atoms share the space.", "Our own script averages the atoms' charges, and gives any maximum of the density on a bond between two like atoms of a non-metal or metalloid to those atoms.", "Electrons between the atoms, as in an electride, count as an atom's unless the density has a maximum there.", "The values leave out spin–orbit coupling."], "values": {"mean_charges_e": {"Ta": 1.44, "Ir": -1.7, "Zn": 0.13}, "mean_basin_volumes_Å3": {"Ta": 14.0, "Ir": 21.5, "Zn": 12.8}}, "structure": {"origin_choice": 2, "cell": {"a": 4.253, "b": 5.362, "c": 5.355}, "sites": [["Ta", "2a", 0.25, 0.25, 0.0717], ["Ir", "2b", 0.25, 0.75, 0.1987], ["Zn", "4e", 0.25, 0.5089, 0.6291]], "relaxed_in": "r²SCAN", "starting_structure": "a calculated one from the Alexandria database"}, "ground_state": {"method": "r²SCAN", "program": "our DFT code", "energy_above_hull_meV_per_atom": 54, "magnetic_order": "none"}, "run_times": {"this_property": ["Our DFT code, r²SCAN single point with Bader charges (8 atoms, 756 k-points): 50 s on 4 vCPUs (AMD EPYC)."]}}